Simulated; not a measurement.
{"formula": "Ba4La2RuSbO12", "space_group": "C2/m", "property": "Mössbauer parameters", "of": {"nucleus": "121Sb"}, "method": {"name": "r²SCAN", "program": "dft", "known_error": "In our tests its isomer shifts missed 16 measured ones by 0.5 mm/s on average, and its quadrupole couplings missed 83 measured ones of various elements, three of them Sb's, by 10% in the median."}, "notes": ["The parameters are for atoms at rest. Velocities are for the γ ray of 37.13 keV. The coupling is eQVzz, for the ground level's tabulated quadrupole moment Q of −543 mb (Stone, IAEA, INDC(NDS)-0833, 2021).", "The hyperfine field rests on the calculated magnetic order, leaves out its orbital and dipolar parts, and isn't given as a value. At Sb in Pd₂MnSb it was 15% too large (Phys. Rev. C 13, OSTI 7362589).", "The isomer shift is against InSb, from the density at the nucleus by a straight line that is fitted to the measured shifts of 16 sites. In our tests that line put InSb itself at +0.47 mm/s, and not at zero. How well it ranks similar crystals hasn't been tested.", "Spin–orbit coupling is left out, which can move the gradients at and beside Sb. In our tests it moved some heavy elements' by next to nothing, and Bi's in Bi₂Se₃ by over half.", "The gradients are those of the magnetic state, whose order, uneven filling of the orbitals or slight distortion can give a site a gradient or an asymmetry that the structure's symmetry forbids.", "Where the asymmetry is near 1, the signs and Vzz's axis say little.", "The remaining notes are on the crystal's structure and ground state.", "The magnetic orders were compared without spin–orbit coupling, which is strong on Ru, and can change which is lowest.", "r²SCAN can choose the wrong magnetic order, or give one to a crystal that really has none."], "caution": "The crystal's structure or ground state is in some doubt; see the notes after the results.", "structure": {"cell": {"a": 10.494, "b": 6.062, "c": 10.58, "beta": 108.97}, "sites": [["Ba", "4i", 0.1222, 0, 0.371], ["Ba", "4i", 0.3707, 0, 0.1155], ["La", "4i", 0.2511, 0, 0.7482], ["Ru", "2a", 0, 0, 0], ["Sb", "2d", 0, 0.5, 0.5], ["O", "4i", 0.0932, 0, 0.8659], ["O", "4i", 0.4212, 0, 0.6479], ["O", "8j", 0.1245, 0.2279, 0.1009], ["O", "8j", 0.131, 0.2678, 0.5952]], "relaxed_in": "r²SCAN", "starting_structure": "a calculated one from the Materials Project"}, "values": {"sites": {"Sb": {"isomer_shift_mm_per_s": 8.09, "quadrupole_coupling_mm_per_s": -0.15, "Vzz_1e21_V_per_m2": 0.34, "asymmetry": 0.96, "Vzz_axis": "along b", "contact_hyperfine_field_T": null}}}, "ground_state": {"method": "r²SCAN", "program": "dft", "energy_above_hull_meV_per_atom": 0, "magnetic_order": "antiferromagnetic"}, "notes_on_the_results": {"notes": ["At Sb the calculation gives a contact hyperfine field of zero.", "By Löwdin's projections, Sb's valence shell holds 0.96 s and 1.80 p electrons, of which the p orbital along the axis of Vzz holds 0.60 electrons, and the two across it 0.60 each on average. These counts move charge from anions to cations, so they compare only between sites with like neighbours, and to about 0.03 electron. In our tests an imbalance of under 0.2 electron followed the gradient poorly. In a few test crystals an s electron was worth about −19 mm/s of shift, and a p electron +1.", "The remaining notes are on the crystal's structure and ground state.", "The crystal's relaxation began in space group P-1 with 20 atoms in the primitive cell, and ended within 0.03 Å of the higher symmetry of space group C2/m.", "A non-collinear magnetic order, of which none was calculated, is likely to be lower.", "Without a U, the gap in r²SCAN of a compound with moments on an open d shell can be several times too narrow."]}, "run_times": {"this_property": ["r²SCAN single point with electric field gradients (40 atoms, 72 k-points, spin-polarised): 1.7 min on 16 vCPUs (AMD EPYC).", "r²SCAN single point (40 atoms, 72 k-points, spin-polarised): 2.4 min on 16 vCPUs (AMD EPYC).", "Together these used 66 vCPU-minutes."]}}